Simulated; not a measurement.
{"material": "amorphous Sn₄₆Zn₂₂In₁₆W₁₆ oxide", "family": "amorphous oxide semiconductors", "design": {"base": "Sn", "second": "W", "second_percent": 16, "third": "Zn", "third_percent": 22, "fourth": "In", "fourth_percent": 16}, "nominal_atomic_percent": {"In": 5.59, "O": 65.03, "Sn": 16.08, "W": 5.59, "Zn": 7.69}, "method": "One cell of this glass, which learned potentials quenched from the melt and DFT then relaxed. One cell's values scatter about the glass's. Springs kept the hot anions from pairing. So fast a quench leaves more disorder than a real glass has, and the composition may really crystallise or unmix. VASP then calculated the cells in r²SCAN+rVV10 at one k-point, without spin. A cell counts as relaxed if no force is over 0.15 eV/Å. A learned potential proposes how the ions follow a strain or a field, and directions in which it slides are pinned. That can leave one cell's modulus a fifth too high. The moduli are Voigt's averages, an upper bound. Neighbours are counted within 1.32 times the cation's usual distance to its three nearest anions, and their means are over the cations. The mean bond length averages each kind of bond's median. The formation energy is from the elements' crystals and molecules, whose runs had their own cutoff and k-meshes, with no correction. The electrons' responses are plain r²SCAN's. ε∞ is from our DFT code, by perturbation theory on a 3×3×3 mesh, with the cells as VASP had relaxed them. The ions' part of κ is VASP's, with Born charges from a finite field at one k-point. The spectrum is VASP's, of independent electrons on a 3×3×3 mesh, with the empty bands raised by HSE06's shift. Tauc's line is fitted where α is 30,000 to 200,000 per cm, and no gap is given where it ends well below the cells' lowest transitions. The index is at 633 nm, from our DFT code's ε∞, with that spectrum's dispersion.", "check_against_measurements": {"summary": "Against measurements on dense films and bulk glasses of oxides and oxynitrides, this method's mean error, and its root-mean-square error in a change, were: density 1% low and 5% (45 cases); Young's modulus 18% low and 21% (29 cases); index 1% high and 3% (34 cases); dielectric constant κ 3% low and 37% (76 cases); Tauc gap 13% low and 23% (31 cases, and 1 with no value). Over amorphous materials of all sorts, they were 1% high and 2% for 50 bond lengths, and 1% high and 13% for 53 coordination numbers. No formation energy or thermal conductivity was compared. Those cases had ε∞ from VASP's finite field at one k-point, so the index and κ with our DFT code's ε∞ haven't been compared with measurements.", "properties": {"density": {"bar": "met", "least_change_taken_as_resolved": "12%"}, "Young's modulus": {"bar": "missed, with an error in a change of 21% (23% among films), against a bar of 11% and 64% for predicting no change", "least_change_taken_as_resolved": "26%"}, "refractive index": {"bar": "missed, with an error in a change of 4.1% among films, against a bar of 3.5% and 19% for predicting no change", "least_change_taken_as_resolved": "7%"}, "dielectric constant κ": {"bar": "missed, with an error in a change of 37% (45% among films), against a bar of 15% and 90% for predicting no change", "least_change_taken_as_resolved": "57%"}, "mean bond length": {"bar": "missed, with an error in a change of 2.7% among films, against a bar of 2% and 22% for predicting no change", "least_change_taken_as_resolved": "4%"}, "mean coordination number": {"bar": "missed, with an error in a change of 13% (15% among films), against a bar of 10% and 69% for predicting no change", "least_change_taken_as_resolved": "17%"}}}, "atoms_in_the_cell": {"In": 6, "O": 66, "Sn": 17, "W": 5, "Zn": 8}, "density_g_per_cm3": 6.639, "youngs_modulus_gpa": 100.506, "mean_coordination": 5.389, "mean_bond_length_angstrom": 2.039, "formation_energy_ev_per_atom": -1.818, "static_dielectric_constant": 16.817, "refractive_index": 2.136, "tauc_gap_ev": 3.015, "bulk_modulus_gpa": 105.098, "shear_modulus_gpa": 37.485, "electronic_dielectric_constant": 4.347, "hse06_gap_between_levels_at_gamma_ev": 2.715, "failures": [], "structure_from_the_learned_potential": {"cubic_cell_side_angstrom": 10.939, "positions_angstrom": {"In": [[2.336, 2.965, 1.256], [5.017, 3.141, 9.588], [1.427, 5.732, 2.656], [10.699, 10.915, 3.659], [0.107, 3.183, 9.668], [2.881, 8.44, 1.205]], "O": [[7.235, 9.657, 7.608], [9.175, 4.031, 10.558], [7.567, 6.708, 5.982], [2.693, 5.275, 8.28], [5.383, 4.791, 8.289], [6.679, 2.366, 3.626], [1.024, 1.575, 8.537], [2.573, 1.144, 6.079], [10.616, 5.533, 5.643], [3.602, 6.655, 2.76], [6.22, 1.729, 6.174], [3.946, 1.758, 1.68], [5.158, 9.305, 9.475], [6.465, 3.244, 0.123], [10.33, 2.093, 3.743], [6.635, 6.549, 0.932], [7.275, 6.836, 9.081], [9.022, 8.575, 4.871], [9.372, 2.031, 8.773], [1.841, 10.013, 8.047], [10.847, 4.996, 8.449], [1.91, 3.793, 3.166], [6.561, 1.259, 9.333], [4.535, 9.846, 1.231], [8.621, 0.802, 6.216], [6.203, 8.873, 5.121], [3.997, 2.651, 7.779], [8.503, 0.169, 3.49], [8.95, 6.781, 3.132], [6.594, 0.689, 1.108], [3.039, 6.088, 5.812], [1.166, 7.249, 4.0], [4.615, 0.34, 4.182], [7.582, 9.309, 10.801], [9.26, 6.6, 0.258], [7.765, 4.412, 2.262], [0.236, 10.705, 5.644], [10.204, 9.91, 1.901], [7.267, 8.83, 2.632], [4.133, 3.002, 5.064], [6.37, 6.42, 3.708], [5.076, 4.188, 2.722], [8.219, 3.838, 5.079], [8.155, 4.908, 7.856], [2.005, 10.389, 1.03], [1.415, 4.309, 10.821], [1.721, 0.996, 3.473], [3.479, 8.94, 5.922], [4.53, 0.116, 7.228], [0.714, 1.932, 0.417], [1.679, 6.787, 0.875], [9.13, 0.788, 0.353], [1.712, 7.537, 9.333], [5.709, 4.927, 5.888], [0.741, 7.772, 6.858], [5.384, 7.306, 7.458], [1.93, 3.86, 6.202], [10.629, 2.669, 6.242], [4.207, 7.072, 10.928], [9.995, 10.013, 7.862], [9.844, 7.679, 8.765], [0.106, 9.57, 10.103], [3.84, 1.196, 9.971], [2.813, 9.199, 3.232], [10.523, 4.854, 2.137], [3.942, 4.46, 0.165]], "Sn": [[3.103, 7.64, 4.519], [5.341, 10.925, 10.626], [4.95, 5.713, 1.526], [10.401, 0.989, 7.282], [3.329, 0.079, 2.55], [2.556, 5.834, 10.214], [8.128, 10.379, 1.615], [9.178, 5.823, 9.346], [1.171, 2.638, 4.733], [8.428, 1.917, 4.496], [2.88, 0.931, 8.197], [6.148, 7.848, 10.429], [3.874, 4.391, 6.7], [6.546, 4.365, 4.088], [1.198, 5.69, 6.903], [8.084, 2.261, 10.355], [0.19, 0.063, 0.472]], "W": [[6.578, 6.008, 7.331], [0.591, 8.682, 8.54], [4.552, 1.355, 5.642], [8.985, 5.625, 1.789], [7.327, 7.923, 4.188]], "Zn": [[5.815, 2.418, 1.887], [9.449, 4.262, 6.504], [5.221, 9.194, 7.085], [8.684, 9.714, 6.318], [2.013, 10.097, 5.919], [6.992, 0.636, 7.558], [8.509, 9.177, 9.06], [10.437, 7.298, 4.969]]}}, "structure_relaxed_by_dft": {"cubic_cell_side_angstrom": 10.919, "positions_angstrom": {"In": [[2.324, 2.952, 1.266], [4.998, 3.139, 9.577], [1.402, 5.722, 2.673], [10.676, 10.886, 3.652], [0.1, 3.181, 9.658], [2.879, 8.415, 1.22]], "O": [[7.223, 9.65, 7.598], [9.144, 4.043, 10.552], [7.551, 6.693, 5.941], [2.703, 5.29, 8.263], [5.383, 4.774, 8.273], [6.655, 2.345, 3.623], [1.017, 1.579, 8.531], [2.565, 1.155, 6.055], [10.615, 5.523, 5.608], [3.616, 6.667, 2.747], [6.219, 1.742, 6.18], [3.944, 1.752, 1.665], [5.153, 9.295, 9.448], [6.455, 3.26, 0.124], [10.31, 2.087, 3.737], [6.652, 6.517, 0.912], [7.265, 6.807, 9.065], [8.99, 8.562, 4.852], [9.338, 2.039, 8.76], [1.833, 9.998, 8.033], [10.838, 4.996, 8.437], [1.9, 3.785, 3.171], [6.54, 1.263, 9.327], [4.541, 9.816, 1.239], [8.606, 0.803, 6.206], [6.153, 8.84, 5.1], [3.976, 2.648, 7.77], [8.481, 0.164, 3.483], [8.919, 6.756, 3.135], [6.584, 0.686, 1.102], [3.036, 6.07, 5.783], [1.175, 7.262, 3.994], [4.627, 0.35, 4.175], [7.575, 9.282, 10.789], [9.267, 6.604, 0.254], [7.736, 4.39, 2.257], [0.24, 10.692, 5.633], [10.181, 9.873, 1.9], [7.241, 8.803, 2.621], [4.128, 3.011, 5.05], [6.333, 6.391, 3.677], [5.046, 4.17, 2.722], [8.208, 3.835, 5.063], [8.149, 4.9, 7.835], [2.011, 10.364, 1.024], [1.428, 4.292, 10.79], [1.719, 0.996, 3.447], [3.472, 8.908, 5.942], [4.513, 0.125, 7.213], [0.704, 1.926, 0.421], [1.68, 6.761, 0.882], [9.111, 0.784, 0.36], [1.696, 7.516, 9.32], [5.703, 4.904, 5.878], [0.743, 7.761, 6.832], [5.379, 7.287, 7.452], [1.923, 3.856, 6.199], [10.615, 2.664, 6.233], [4.213, 7.066, 10.902], [9.976, 10.003, 7.844], [9.816, 7.666, 8.719], [0.087, 9.548, 10.087], [3.818, 1.191, 9.956], [2.819, 9.195, 3.247], [10.496, 4.832, 2.118], [3.951, 4.464, 0.165]], "Sn": [[3.12, 7.629, 4.512], [5.32, 10.907, 10.61], [4.967, 5.705, 1.537], [10.38, 0.993, 7.275], [3.337, 0.08, 2.552], [2.565, 5.824, 10.199], [8.105, 10.35, 1.622], [9.169, 5.818, 9.332], [1.18, 2.616, 4.734], [8.409, 1.913, 4.488], [2.866, 0.931, 8.179], [6.141, 7.83, 10.402], [3.867, 4.389, 6.687], [6.526, 4.342, 4.08], [1.203, 5.686, 6.885], [8.063, 2.258, 10.352], [0.192, 0.053, 0.478]], "W": [[6.574, 5.983, 7.315], [0.581, 8.665, 8.52], [4.551, 1.365, 5.639], [8.955, 5.609, 1.774], [7.299, 7.887, 4.182]], "Zn": [[5.803, 2.418, 1.879], [9.443, 4.263, 6.48], [5.22, 9.179, 7.084], [8.662, 9.698, 6.3], [2.011, 10.071, 5.899], [7.008, 0.659, 7.561], [8.498, 9.183, 9.051], [10.422, 7.308, 4.973]]}}, "run_times": ["r²SCAN response to a field in our DFT code, 4 runs (98 to 103 atoms): 32 to 38 s each on one H100."]}